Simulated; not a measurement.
{"formula": "TiRhBi", "space_group": "F-43m", "property": "electronic permittivity and Born charges", "method": {"name": "HSE06 perturbation theory, with the ions held, on the structure from r²SCAN", "program": "dft", "known_error": "In our tests of HSE06 on 19 crystals without moments, the electronic permittivity was typically 2% from the measured one, and at worst 35% too low."}, "notes": ["The indices and the reflectance, at normal incidence, hold well below the gap and above the vibrations, and the polarisability is by Clausius and Mossotti's relation.", "The structure's stability wasn't tested in HSE06.", "The values leave out spin–orbit coupling."], "caution": "Some of these results are doubtful; see the notes after them.", "values": {"electronic_permittivity": 18.1, "refractive_index": 4.26, "principal_refractive_indices": [4.255, 4.255, 4.255], "birefringence": 0.0, "reflectance_below_the_gap": 0.384, "electronic_polarisability_Å3_per_formula_unit": 12.3, "electronic_permittivity_tensor": [[18.1, 0, 0], [0, 18.1, 0], [0, 0, 18.1]], "born_charges_e": [{"site": "Ti", "mean": 3.19}, {"site": "Rh", "mean": -5.22}, {"site": "Bi", "mean": 2.02}]}, "structure": {"cell": {"a": 6.231}, "sites": [["Ti", "4a", 0, 0, 0], ["Rh", "4c", 0.25, 0.25, 0.25], ["Bi", "4b", 0.5, 0.5, 0.5]], "relaxed_in": "r²SCAN", "starting_structure": "a calculated one from the Open Quantum Materials Database"}, "ground_state": {"method": "r²SCAN", "program": "dft", "energy_above_hull_meV_per_atom": 0, "magnetic_order": "none"}, "notes_on_the_results": {"notes": ["Where the gap without exact exchange is narrow or closed, as it is here, HSE06's electronic permittivity can be far off. In our test on PbS, as HSE06 relaxed it, it was 24% too low.", "The remaining notes are on the crystal's structure and ground state.", "Spin–orbit coupling narrows the gap in r²SCAN little, if at all. In our tests on such compounds of Pb, Bi or Po, that gap was typically 20 to 30% narrower than HSE06's, which may itself be too wide."]}, "run_times": {"this_property": ["HSE06 single point (3 atoms, 4×4×4 k-mesh): 5 s on 16 vCPUs (AMD EPYC).", "HSE06 DFPT permittivity and Born charges with their ground state (3 atoms, 4×4×4 k-mesh, further k-points of its own for the field's response): 21 s on 16 vCPUs (AMD EPYC).", "Together these used 6.9 vCPU-minutes."]}}